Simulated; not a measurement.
{"formula": "AgCd2InSe4", "space_group": "I-42m", "property": "point defect", "of": {"defect": "Se vacancy"}, "method": {"name": "r²SCAN+rVV10 supercell at one k-point, searched from several starting structures in PBEsol, corrected for its size, and set against HSE06's band edges", "program": "VASP 6.6.1, with our DFT code for the band edges and the permittivity, and pydefect 0.10.1 for the correction", "known_error": "Seven anion vacancies' levels were 0.6 eV from measured ones on average; formation energies were 0.5 eV off for Schottky and Frenkel pairs, nearly all in halides, and a like calculation of neutral oxygen vacancies was 0.8 eV off."}, "notes": ["Charges from +2 to 0 were calculated, in a supercell of 48 atoms whose images lie 11.4 Å apart. There, at one mean-value k-point, away from Γ, VASP relaxed seven defect structures with PBEsol, and then, with r²SCAN+rVV10, the best at each charge that the defect held. A relaxation stops, often at its first step in the second functional, once it is predicted to gain under 4 meV more in the first or 8 meV in the second, and that gain is counted. One that runs out of steps may have up to 50 meV left. The size correction (after Kumagai and Oba) uses a static permittivity of 10.4 to 10.6 by axis.", "The remaining notes are on the crystal's structure and ground state.", "r²SCAN+rVV10 puts Cu's and Ag's filled d levels too high, so such a compound's gap is typically 0.6 to 1.1 eV too narrow, and can close."], "caution": "Some of these results are doubtful; see the notes after them.", "values": {"host_band_gap_eV": 1.19, "stable_charges": [2, 0], "further_charges_may_be_stable": true, "transition_levels": [{"charges": "+2/0", "above_valence_band_eV": 0.48, "below_conduction_band_eV": 0.72}], "formation_energy_with_fermi_level_at_valence_band_top_eV": {"+2": 1.11, "0": 2.06}, "formation_energy_with_fermi_level_in_mid_gap_eV": 2.06, "growth_for_these_energies": {"favours_the_defect": "most", "chemical_potentials_from_elements_at_0_K_eV": {"Se": -0.45}, "in_equilibrium_with": ["elemental Ag", "solid CdSe from the Materials Project", "solid CdIn₂Se₄ from the Materials Project"]}, "opposite_growth": {"chemical_potentials_from_elements_at_0_K_eV": {"Se": -0.03}, "in_equilibrium_with": ["solid CdSe from the Materials Project", "solid CdIn₂Se₄ from the Materials Project", "solid AgSe₂ (structure by analogy)"], "adds_to_formation_energy_eV": 0.42}}, "structure": {"cell": {"a": 6.115, "c": 11.978}, "sites": [["Ag", "2a", 0, 0, 0], ["Cd", "4d", 0, 0.5, 0.25], ["In", "2b", 0, 0, 0.5], ["Se", "8i", 0.2468, 0.2468, 0.3769]], "relaxed_in": "r²SCAN+rVV10", "starting_structure": "a calculated one from the Alexandria database"}, "ground_state": {"method": "r²SCAN+rVV10", "program": "our DFT code", "energy_above_hull_meV_per_atom": 1, "magnetic_order": "none"}, "notes_on_the_results": {"notes": ["Aligned by the mean electrostatic potential, HSE06's valence-band top lies 0.32 eV below r²SCAN+rVV10's, and its conduction-band bottom 0.24 eV above r²SCAN+rVV10's, whose gap is 0.63 eV with the supercell's settings. Unless it is said below, a deep level stays put while those edges move, so its depth changes by that edge's shift.", "The level (+2/0) takes more than one electron at once (negative U), and there the charge +1 lies 0.36 eV higher with its electron self-trapped (and its self-interaction taken out).", "At a charge of +2, its nearest In (at first 2.59 Å away) moves about 0.7 Å outwards, its nearest Ag (at first 2.64 Å away) moves about 0.65 Å outwards, and its 2 nearest Cd (at first 2.64 Å away) move about 0.7 Å outwards. At a charge of 0, its nearest In (at first 2.59 Å away) moves about 0.6 Å inwards, its nearest Ag (at first 2.64 Å away) moves about 0.55 Å outwards, and its 2 nearest Cd (at first 2.64 Å away) move by up to 0.6 Å outwards and 0.7 Å inwards.", "These energies put the crystal 1 meV per atom above its competing phases of other formulas, which is within the functional's error, so it is taken as level with them, which narrows the chemical potentials' range or fixes them.", "The following capture's numbers are only for information, and aren't settled, since one of its two states is never stable. At a charge of +1 the defect can capture a hole from the valence-band top, which frees 0.84 eV. The atoms then move, by 10.9 amu^½ Å in mass-weighted distance, and give 0.75 eV to phonons, so the emission peaks at 0.08 eV. Of that relaxation, 0.09 eV is the correction for the cell's size, mostly for the ions' polarisation beyond it. The motion and its forces are only those within the cell. By the forces that set off that motion, the phonons' mean energy is 10 meV, and so the Huang–Rhys factor is 79. That makes the band 0.20 eV wide at half its height in the cold, and 0.47 eV at 300 K. The two states' parabolas cross 0.00 eV up, which is the classical barrier to capture without light. Any error in HSE06's gap passes into these energies. This capture is at the level (+2/+1), 0.84 eV above the valence-band top and 0.36 eV below the conduction-band bottom. That isn't among the levels above, since the state at a charge of +1 misses being stable by 0.36 eV where it comes nearest. In that state the electron traps itself. 32% of its orbital is on one In, with 33% in all on three Se nearby. The In's 3 bonds to Se, of 2.52 Å, lengthen by 0.12 Å. The In moves 0.95 Å relative to those neighbours.", "No run was made at a negative charge, since the search stops where PBEsol shows no level of the defect's own for more electrons, so such a state isn't ruled out.", "With the Fermi level at the valence-band top, the formation energy is 1.95 eV at a charge of +1. By these runs that charge is never stable."]}, "run_times": {"this_property": ["Our DFT code, r²SCAN single point, 2 runs (8 atoms): 6 s (75 k-points) and 12 s (200 k-points) on 4 vCPUs (Intel Xeon 6975P-C).", "Our DFT code, r²SCAN single point with band energies, 3 runs (8 atoms): from 8 s (75 k-points, bands at 4 k-points) to 14 s (5×5×5 k-mesh, bands at 70 k-points) on 4 vCPUs, summing to 31 s.", "Our DFT code, HSE06 single point (8 atoms, 75 k-points): 36 s on 16 vCPUs (AMD EPYC).", "Our DFT code, r²SCAN DFPT Γ-point phonons, permittivity and Born charges with their ground state (8 atoms, 200 k-points, further k-points of its own for the field's response): 4.3 min on 4 vCPUs (Intel Xeon 6975P-C).", "pydefect, finite-size charge corrections, 9 runs: 2 to 3 s each on 4 vCPUs, summing to 22 s.", "Its runs, timed or not, include those on the perfect crystal, and any on an element, but not those behind its hull of competing phases."]}}